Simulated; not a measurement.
{"formula": "YAgSeS", "space_group": "P2_1", "property": "effective masses", "method": {"name": "r²SCAN without spin–orbit coupling or phonons, as the bare bands' conductivity masses, averaged over each edge's carriers at 300 K", "program": "The DFT code and BoltzTraP2 26.3.1", "known_error": "In our tests against HSE06 with spin–orbit coupling, r²SCAN's mean masses were 8% off for the electrons of 12 semiconductors and 13% off for the holes of nine, which were mostly too light."}, "notes": ["A carrier's mass is the harmonic mean over directions.", "The distance to the next band is the least at one k-point, among the states within 0.1 eV of the edge.", "The remaining notes are on the crystal's structure and ground state.", "r²SCAN puts Cu's and Ag's filled d levels too high, so such a compound's gap is typically 0.6 to 1.1 eV too narrow, and can close."], "structure": {"cell": {"a": 4.185, "b": 6.666, "c": 6.667, "beta": 91.06}, "sites": [["Ag", "2a", 0.0009, 0, 0.2519], ["Y", "2a", 0.2267, 0.4922, 0.2648], ["Se", "2a", 0.2782, 0.1967, 0.9499], ["S", "2a", 0.261, 0.7945, 0.5489]], "relaxed_in": "r²SCAN", "starting_structure": "a calculated one from the Open Quantum Materials Database"}, "values": {"electron_mass_mₑ": 0.48, "electron_masses_by_direction_mₑ": {"at 16° from a": 0.39, "across that direction": 0.55}, "electron_density_of_states_mass_mₑ": 0.46, "effective_density_of_conduction_states_at_300_K_per_cm3": 7.9e+18, "conduction_bottom_at": "Γ", "distance_to_the_next_conduction_band_eV": 0.22, "hole_mass_mₑ": 0.62, "hole_masses_by_direction_mₑ": {"along b": 0.51, "at 26° from the normal to the bc plane": 0.64, "at 6° from [10−1]": 0.74}, "hole_density_of_states_mass_mₑ": 0.6, "effective_density_of_valence_states_at_300_K_per_cm3": 1.2e+19, "valence_top_at": "Γ", "distance_to_the_next_valence_band_eV": 0.47}, "ground_state": {"method": "r²SCAN", "program": "dft", "energy_above_hull_meV_per_atom": 20, "magnetic_order": "none"}, "run_times": {"this_property": ["r²SCAN single point with band energies (8 atoms, 54 k-points, bands at 93 k-points): 19 s on 4 vCPUs (AMD EPYC).", "r²SCAN single point with band energies, 4 runs (8 atoms, 54 k-points): from 10 s (bands at 256 k-points) to 13 s (bands at 320 k-points) on 16 vCPUs (AMD EPYC), summing to 47 s.", "BoltzTraP2, band interpolation and Boltzmann transport (8 atoms, 4 bands, 607 irreducible k-points): 6 s on 4 vCPUs (Intel Xeon).", "Together these used 14 vCPU-minutes."]}}